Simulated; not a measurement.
{"formula": "Ru2VGa", "space_group": "Fm-3m", "property": "core-level shift in X-ray photoemission", "of": {"line": "Ga 2p", "reference": "gallium, in space group 64"}, "method": {"name": "r²SCAN without spin–orbit coupling, with a core electron lifted to the Fermi level on one atom in a supercell of 32 atoms, and the valence electrons relaxed (ΔSCF). Our own script subtracts the reference crystal's result", "program": "VASP 6.6.1", "known_error": "In our tests on 43 lines of metals it missed the measured shifts by 0.3 eV on average, and Pd's and Pt's in intermetallics were about 0.6 too high."}, "notes": ["A positive shift is a higher binding energy than the reference's. The initial-state part is from the level's depth in the ground state, and the screening part is positive where the hole is screened less well than in the reference. Satellites, vibrations and surfaces are left out.", "The level's depth is from the crystal's own cell, and the screening part from two runs of the supercell with the same settings, with the hole and without. There the hole's atom is a species of its own, and the others may have softer PAW files.", "The reference was calculated at its measured structure."], "structure": {"cell": {"a": 5.973}, "sites": [["Ru", "8c", 0.25, 0.25, 0.25], ["V", "4a", 0, 0, 0], ["Ga", "4b", 0.5, 0.5, 0.5]], "relaxed_in": "r²SCAN", "starting_structure": "a calculated one from the Materials Cloud three-dimensional crystals database, as copied in the data set Massive Atomic Diversity"}, "values": {"binding_energy_from_the_fermi_level_eV": 1116.17, "binding_energy_shift_eV": -0.23, "initial_state_part_eV": -0.5, "screening_part_eV": 0.26, "counted_from": "the Fermi level", "reference_counted_from": "the Fermi level"}, "ground_state": {"method": "r²SCAN", "program": "our DFT code", "energy_above_hull_meV_per_atom": 0, "magnetic_order": "none"}, "run_times": {"this_property": ["VASP, r²SCAN ground state with its core levels, 2 runs (4 atoms): 55 s (16×16×16 k-mesh) and 2.0 min (2,700 k-points) on 16 vCPUs (AMD EPYC).", "VASP, r²SCAN ΔSCF core-level binding energy from a ground state and a core-hole run, 2 runs (32 atoms): 2.7 min (36 k-points) and 3.3 min (4×4×4 k-mesh) on 16 vCPUs (AMD EPYC).", "Together these used 2.4 vCPU-hours.", "Its runs, timed or not, include those on its reference."]}}